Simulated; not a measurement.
{"property": "adsorption energy", "adsorbate": "MoO2Cl2", "adsorbate_name": "dichlorodioxomolybdenum", "adsorbate_formula": "Cl2MoO2", "surface": "bare Nb(110)", "series": ["Adsorption of MoO2Cl2 on the close-packed faces of bare metals, changing the metal"], "definition": "The energy of the slab with one adsorbate, less those of the relaxed clean slab and the free adsorbate, so that a negative one means binding. It has no zero-point, thermal or spin–orbit term.", "method": "Plane-wave PAW DFT, with a dipole correction and Gaussian smearing of 0.2 eV, extrapolated to none. r²SCAN+rVV10 relaxed the slabs at a cutoff of 570 eV with a Γ-centred 3×3 mesh. rev-vdW-DF2 and vdW-DF2 each relaxed the lowest structure and its references again, with no search of its own (so a looser form may be lower in it) and with the slab scaled to its own lattice, at 510 eV (570 for vdW-DF2). The free adsorbate is in a box, at Γ with 0.01 eV of smearing. The DFT code's cutoffs are the middle of a smooth edge, and its single points have its search for lower electronic states. The slab's runs have no spin, and that with the adsorbate was tested for a magnetic state.", "slab": "The slab was cut from the bulk crystal, with 4 atomic layers. The lowest 2 are held at the bulk's places. Its cell has 64 Nb, and one adsorbate on one side, which is 0.81 per nm².", "search": "The learned potential PET-MAD with D3 and another learned potential proposed poses from 208 starts and 48 further moves. DFT took a few steps in 10 trials, and went on to relax 3. The search was for the whole molecule, and didn't look for its reactions, whose products may lie much lower. Starts were put in contact, so a barrier may lie between the gas and a structure here.", "known_errors": "Against 16 measured energies of NH₃ and small organic molecules on Cu, Ag, Au and Pt, r²SCAN+rVV10 failed our check. It missed them by 0.22 eV on average (31% of their mean), always binding too strongly, and changes between like cases by 0.22 eV (42%). The other methods' errors in the energies were 11% in rev-vdW-DF2, 34% in vdW-DF2 and 55% in RPBE (4 cases). None of those adsorbates had Cl or Mo. Against the RPA on its own structures, on Cu, Ru, Mo and TiN, r²SCAN+rVV10 bound molecules more strongly by 0.42 eV on average (44%, in 38 cases), and atoms and radicals by 0.45 eV (12%, in 17). rev-vdW-DF2 did so by 21% and 13%. In 70 random cases, two searches that were at least as thorough as this one differed by over 0.05 eV in five (by up to 1.2 eV, or about 50%), and in a sixth only one of them found a minimum with the molecule whole. So a lower structure is missed in a few per cent or more. In 25 cases, 1.3 to 2 times the area moved the energy by 0.02 eV on average (1%), and 0.19 at most. On ten metallic faces two more held layers moved CO's and O's energies by 0.06 eV on average (2%), and by 0.13 at most.", "doubts": ["Some of these results are doubtful; see the notes after them."], "adsorption_energy_eV": {"r²SCAN+rVV10": -7.66, "rev-vdW-DF2": -6.73, "vdW-DF2": null}, "why_null": {"vdW-DF2": "It didn't keep this form in that functional. It is split into Cl2Mo (bonded to the surface's Nb) and 2 × O (bonded to the surface's Nb). Within the adsorbate 2 Mo–O bonds opened."}, "agreement": "The 2 functionals agree on the sign. They span 0.93 eV, or 12% of r²SCAN+rVV10's value.", "in_r²SCAN+rVV10": {"geometry": {"about": "A bond here is a distance within 0.4 Å of the sum of two covalent radii, or 0.3 Å with H.", "binding": "Its Mo is bonded to 2 Nb of the surface; 2 of its O are each bonded to 3 Nb of the surface; 2 of its Cl are each bonded to 3 Nb of the surface.", "bonds_to_the_surface": {"adsorbate Mo (which had bonds to 2 Cl and 2 O) to surface Nb": {"ang": [2.46, 2.53], "bond_index_ICOBI": [0.85, 1.09]}, "adsorbate O (which had bonds to 1 Mo) to surface Nb": {"ang": [2.14, 2.14, 2.18, 2.18, 2.19, 2.19], "bond_index_ICOBI": [0.47, 0.47, 0.43, 0.43, 0.33, 0.33]}, "adsorbate Cl (which had bonds to 1 Mo) to surface Nb": {"ang": [2.65, 2.65, 2.71, 2.71, 2.76, 2.76], "bond_index_ICOBI": [0.25, 0.25, 0.24, 0.24, 0.17, 0.17]}}, "height_of_its_lowest_O_over_the_outermost_Nb_ang": 1.35, "its_most_changed_bonds_free_and_adsorbed_ang": {"Mo–O": [[1.675, 2.112], [1.675, 2.112]], "Mo–Cl": [[2.249, 2.574], [2.249, 2.573]]}, "largest_move_in_the_slab_but_for_H_ang": {"Nb": 0.18}, "shortest_distance_to_its_periodic_images_ang": 6.88}, "parts_of_the_energy_eV": {"straining_the_slab": 0.62, "straining_the_adsorbate": 9.38, "joining_the_two_in_those_shapes": -17.66}, "rVV10's_term_within_the_whole_eV": -0.7, "bader_charges_e": {"net_on_the_adsorbate's_atoms": -3.18, "at_its_closest_bonds_before_and_after": {"adsorbate Mo (which had bonds to 2 Cl and 2 O)": [2.46, 0.73], "adsorbate O (which had bonds to 1 Mo)": [-0.75, -1.24], "adsorbate Cl (which had bonds to 1 Mo)": [-0.48, -0.72], "surface Nb": [-0.11, 0.6]}}, "dipole_of_the_free_adsorbate_debye": 1.22, "work_function_clean_and_covered_eV": [4.67, 4.22], "d_band_centre_of_the_clean_site_from_the_fermi_level_eV": {"Nb": 0.98}, "vibrations": {"about": "Harmonic and unscaled. The slab is fixed but for atoms bonded to the adsorbate (unless 6.5 or more times as heavy as their partner), so some modes are partly the slab's. The zero-point change is with all of it fixed. The adsorbed list has only modes with over 12% of their kinetic energy on the adsorbate, so it may lack the Mo–Nb stretching against the surface, in which mostly the slab's lighter atom moves. Modes against the surface are rough, and those under 100 cm⁻¹ aren't listed.", "free_per_cm": [1036, 1007, 458, 440, 344, 240, 207, 177, 117], "adsorbed_per_cm": [478, 468, 395, 374, 346, 342, 296, 249, 239, 225, 208, 196, 195, 190, 181, 172, 166, 156, 144, 144, 139, 137, 136, 129, 125, 122, 121, 117, 105, 102], "change_of_zero_point_energy_on_adsorption_eV": -0.01}, "other_relaxed_structures": [{"binding": "Its Mo is bonded to 2 Nb of the surface; 1 of its O is bonded to 2 Nb of the surface; 1 of its O is bonded to 3 Nb of the surface; 1 of its Cl is bonded to 2 Nb of the surface; 1 of its Cl is bonded to 3 Nb of the surface.", "closest_bonds": ["adsorbate Mo (which had bonds to 2 Cl and 2 O) to surface Nb, 2.33 Å", "adsorbate Mo (which had bonds to 2 Cl and 2 O) to surface Nb, 2.66 Å"], "energy_from_the_same_zero_eV": -7.25}, {"binding": "It is split into Cl2Mo (bonded to the surface's Nb) and 2 × O (bonded to the surface's Nb). Within the adsorbate 2 Mo–O bonds opened.", "energy_from_the_same_zero_eV": -7.66}], "structure": {"about": "In Å, from the slab's nearest atom, with z along the outward normal.", "cell_ang": [[11.411, 0.0, 0.0], [-3.804, 10.758, 0.0], [0.0, 0.0, 28.0]], "adsorbate": ["Mo 1.92 -1.47 1.68", "O 2.38 -3.49 1.29", "O -0.15 -1.71 1.29", "Cl 4.45 -1.11 1.99", "Cl 1.41 1.03 1.99"], "nearest_atoms_of_the_slab": ["Nb 0.00 0.00 0.00", "Nb 3.94 -2.79 0.00", "Nb 2.06 -5.26 0.05", "Nb -1.71 -2.60 0.05", "Nb 1.04 -2.71 -0.26", "Nb 2.98 0.03 -0.05", "Nb 1.99 2.74 -0.03", "Nb 5.86 0.00 -0.03", "Nb 4.98 -5.45 -0.09", "Nb -2.86 0.09 -0.09", "Nb 6.88 -2.74 -0.03", "Nb -0.93 2.78 -0.03", "Nb -0.86 -1.32 -2.36", "Nb 2.99 -4.04 -2.36"]}}, "as_the_other_functionals_relaxed_it": {"rev-vdW-DF2": {"lattice_longer_by_percent": 0.0, "bond_from_its_Mo_to_Nb_ang": 2.48}}, "orbital_levels_from_the_vacuum_eV": {"about": "An empty level within 1.2 eV of the vacuum is left out.", "r²SCAN+rVV10": {"free_adsorbate": {"highest_filled": -8.68, "lowest_empty": -4.51}}}, "notes_on_the_results": {"doubts": ["It counts as whole, but has 2 Mo–O bonds stretched by over 18%, and so has gone part of the way to a reaction."]}, "runs_below": "They are those on the slab with its adsorbate, and any that ran out of memory. The references' had like inputs, and are left out with their warnings. The first steps were stopped after six on purpose, which the DFT code can call a failure.", "run_times": ["relaxations with a learned potential, and not DFT (69 atoms): 38 s on one shared H100.", "search for poses with the learned potential PET-MAD-S 1.6.0 and D3 (69 atoms): 466 s on 16 vCPUs (AMD EPYC).", "r²SCAN+rVV10 first steps from several poses in the DFT code, 3 runs (69 atoms): 1,970 to 2,955 s each on 8 vCPUs (AMD EPYC, Intel Xeon).", "r²SCAN+rVV10 forces at displaced structures, for vibrations, in the DFT code (69 atoms): 12,526 s on 8 vCPUs (Intel Xeon).", "r²SCAN+rVV10 single point, 3 runs (69 atoms): 235 to 2,585 s each on 16 vCPUs (AMD EPYC, Intel Xeon).", "rev-vdW-DF2 relaxation (69 atoms): 415 s on 8 vCPUs (Intel Xeon).", "rev-vdW-DF2 single point (69 atoms): 84 s on 16 vCPUs (Intel Xeon).", "run in the DFT code that needed more memory: 249 s on 8 vCPUs (Intel Xeon).", "vdW-DF2 relaxation (69 atoms): 355 s on 16 vCPUs (Intel Xeon).", "vdW-DF2 single point (69 atoms): 153 s on 16 vCPUs (Intel Xeon)."]}